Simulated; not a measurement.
{"material": "Hg₀.₀₆₂₅Zn₀.₉₃₇₅Te/In₀.₈₇₅Ga₀.₁₂₅As on GaSb(110)", "family": "junctions between semiconductors of different families", "design": {"substrate": "GaSb", "face": "110", "first": "Hg0.0625Zn0.9375Te", "second": "In0.875Ga0.125As"}, "junction": "Hg₀.₀₆₂₅Zn₀.₉₃₇₅Te/In₀.₈₇₅Ga₀.₁₂₅As on GaSb(110)", "substrate": "GaSb", "face": "110", "method": "VASP. Each layer is strained to the substrate's lattice and relaxed in r²SCAN+rVV10. Its band edges are HSE06's, plus the shift that spin–orbit coupling gives the valence edge in r²SCAN. A superlattice of the two, relaxed in r²SCAN, lines them up. An alloy's conduction edge is the centre of its lowest unfolded valley. Its valence edge comes from the centre of its cell's three top levels, split again by the standard three-band formula, with its parents' calculated splitting under this strain and the cell's own strength of spin–orbit coupling.", "check_against_measurements": {"summary": "Against 14 measured junctions between families, the barrier for holes missed by 0.38 eV on average and by up to 0.75. Ten have germanium or its tin alloy as one side, six of them from one laboratory, and all ten steps came out too large in size. Only two join a III–V to a II–VI, and both came out about 0.2 eV too small. The other two, with silicon and copper chloride, came out 0.6 eV too small, and silicon-rich layers were left out of these rules after that was seen. Ten were measured on (001), where the offset depends on the interface's make-up, and all were calculated on (110). Barriers for electrons missed by 0.34 on average, their changes were no better than predicting none, and the gaps weren't scored.", "properties": {"barrier for holes": {"bar": "missed, with values 0.38 eV off on average against a bar of 0.34, though its error in a change is 0.17 where predicting no change has 0.49", "least_change_taken_as_resolved": "0.65 eV"}}, "failed": {"barrier for electrons": "an error in a change of 0.34 eV, against a bar of 0.17 and 0.33 for predicting no change"}}, "limits": "The atoms are at rest and the interfaces abrupt. Each layer is taken as coherent and uniform, whether or not it could be grown so. This method's gaps are mostly too small, by up to about 0.3 eV in cubic III–V compounds, 0.5 in cubic II–VI ones and 0.9 in ZnO, so it can close a narrow gap that is really open. Real interfaces between families mix and dope each other, which is left out. Against the centre of the top levels in cells of 256 atoms, in r²SCAN without spin–orbit coupling, an alloy's valence edge was mostly within 0.04 eV, but up to 0.12 too low in alloys of very unlike anions, whose highest, partly localised level lay up to 0.18 above it. The small cell also mixes the valleys, so the conduction edge can lie 0.3 eV above the cell's lowest level, and is then uncertain by about 0.1.", "definition": "A barrier is the step in energy that a carrier meets in passing from the first layer into the second, as the mean of the superlattice's two interfaces. For electrons it is the second layer's conduction edge less the first's, and for holes the first layer's valence edge less the second's.", "barriers_eV": {"HSE06": {"electrons": -1.505, "holes": -0.286}, "HSE06 with spin–orbit coupling": {"electrons": -1.505, "holes": -0.092}}, "alignment_as_calculated": "of type I, with both carriers in the second layer, though its smaller barrier is near enough to zero for the method's error to change the type", "first_layer": {"material": "Hg0.0625Zn0.9375Te", "cell": "one special quasirandom structure of 32 atoms", "unstrained_a_by_Vegards_law_A": 6.115, "mean_strain_in_plane_percent": -0.1, "strain_along_growth_axis_percent": 0.04, "mean_tensile_stress_in_plane_GPa": -0.1, "mean_bond_lengths_A": {"Hg–Te": 2.785, "Zn–Te": 2.638}, "band_gap_eV": {"HSE06": 2.044, "HSE06 with spin–orbit coupling": 1.774}, "HSE06_valleys_above_conduction_edge_eV": {"Γ": [0.0], "L": [0.49, 0.5, 0.48, 0.48], "Δ": [0.85, 0.85, 0.84], "X": [0.9, 0.9, 0.9]}, "splitting_of_top_two_valence_bands_from_its_parents_under_this_strain_eV": 0.007, "small_cells_own_highest_level_above_the_valence_edge_eV": 0.002, "structure_before_relaxing": {"cell_A": [[8.639, 0.0, 0.0], [0.0, 12.218, 0.0], [0.0, 0.0, 8.653]], "symbols": ["Hg", "Te", "Zn", "Te", "Zn", "Te", "Zn", "Te", "Zn", "Te", "Zn", "Te", "Zn", "Te", "Zn", "Te", "Zn", "Te", "Zn", "Te", "Zn", "Te", "Zn", "Te", "Zn", "Te", "Zn", "Te", "Zn", "Te", "Zn", "Te"], "positions_A": [[0.0, 0.0, 1.082], [0.0, 1.527, 3.245], [2.16, 3.054, 3.245], [2.16, 4.582, 1.082], [0.0, 0.0, 5.408], [0.0, 1.527, 7.571], [2.16, 3.054, 7.571], [2.16, 4.582, 5.408], [0.0, 6.109, 1.082], [0.0, 7.636, 3.245], [2.16, 9.164, 3.245], [2.16, 10.691, 1.082], [0.0, 6.109, 5.408], [0.0, 7.636, 7.571], [2.16, 9.164, 7.571], [2.16, 10.691, 5.408], [4.32, 0.0, 1.082], [4.32, 1.527, 3.245], [6.48, 3.054, 3.245], [6.48, 4.582, 1.082], [4.32, 0.0, 5.408], [4.32, 1.527, 7.571], [6.48, 3.054, 7.571], [6.48, 4.582, 5.408], [4.32, 6.109, 1.082], [4.32, 7.636, 3.245], [6.48, 9.164, 3.245], [6.48, 10.691, 1.082], [4.32, 6.109, 5.408], [4.32, 7.636, 7.571], [6.48, 9.164, 7.571], [6.48, 10.691, 5.408]]}, "structure_after_relaxing": {"cell_A": [[8.639, 0.0, 0.0], [0.0, 12.218, 0.0], [0.0, 0.0, 8.652]], "symbols": ["Hg", "Te", "Zn", "Te", "Zn", "Te", "Zn", "Te", "Zn", "Te", "Zn", "Te", "Zn", "Te", "Zn", "Te", "Zn", "Te", "Zn", "Te", "Zn", "Te", "Zn", "Te", "Zn", "Te", "Zn", "Te", "Zn", "Te", "Zn", "Te"], "positions_A": [[0.0, 0.003, 1.086], [-0.0, 1.626, 3.349], [2.184, 3.085, 3.263], [2.162, 4.584, 1.086], [-0.0, -0.003, 5.406], [0.0, 1.621, 7.471], [2.184, 3.082, 7.566], [2.173, 4.607, 5.414], [0.0, 6.108, 1.076], [0.0, 7.63, 3.243], [2.168, 9.136, 3.266], [2.26, 10.594, 1.08], [-0.0, 6.11, 5.403], [-0.0, 7.631, 7.566], [2.169, 9.136, 7.543], [2.158, 10.691, 5.405], [4.32, 0.003, 1.078], [4.32, 1.527, 3.241], [6.455, 3.085, 3.263], [6.478, 4.584, 1.086], [4.32, -0.0, 5.402], [4.32, 1.525, 7.57], [6.456, 3.082, 7.566], [6.467, 4.607, 5.414], [4.32, 6.109, 1.077], [4.32, 7.612, 3.253], [6.471, 9.136, 3.266], [6.379, 10.594, 1.08], [4.32, 6.111, 5.403], [4.32, 7.613, 7.555], [6.471, 9.136, 7.543], [6.482, 10.691, 5.405]]}}, "second_layer": {"material": "In0.875Ga0.125As", "cell": "one special quasirandom structure of 32 atoms", "unstrained_a_by_Vegards_law_A": 6.032, "mean_strain_in_plane_percent": 1.28, "strain_along_growth_axis_percent": -0.81, "mean_tensile_stress_in_plane_GPa": 1.5, "mean_bond_lengths_A": {"Ga–As": 2.506, "In–As": 2.646}, "band_gap_eV": {"HSE06": 0.253, "HSE06 with spin–orbit coupling": 0.177}, "HSE06_valleys_above_conduction_edge_eV": {"Γ": [0.0], "L": [1.1, 1.09, 1.27, 1.28], "X": [1.79, 1.79, 1.77], "Δ": [1.84, 1.85, 1.84]}, "splitting_of_top_two_valence_bands_from_its_parents_under_this_strain_eV": 0.102, "small_cells_own_highest_level_above_the_valence_edge_eV": 0.0, "structure_before_relaxing": {"cell_A": [[8.639, 0.0, 0.0], [0.0, 12.218, 0.0], [0.0, 0.0, 8.466]], "symbols": ["In", "As", "In", "As", "In", "As", "In", "As", "In", "As", "In", "As", "In", "As", "In", "As", "In", "As", "In", "As", "Ga", "As", "In", "As", "In", "As", "In", "As", "In", "As", "Ga", "As"], "positions_A": [[0.0, 0.0, 1.058], [0.0, 1.527, 3.175], [2.16, 3.054, 3.175], [2.16, 4.582, 1.058], [0.0, 0.0, 5.291], [0.0, 1.527, 7.408], [2.16, 3.054, 7.408], [2.16, 4.582, 5.291], [0.0, 6.109, 1.058], [0.0, 7.636, 3.175], [2.16, 9.164, 3.175], [2.16, 10.691, 1.058], [0.0, 6.109, 5.291], [0.0, 7.636, 7.408], [2.16, 9.164, 7.408], [2.16, 10.691, 5.291], [4.32, 0.0, 1.058], [4.32, 1.527, 3.175], [6.48, 3.054, 3.175], [6.48, 4.582, 1.058], [4.32, 0.0, 5.291], [4.32, 1.527, 7.408], [6.48, 3.054, 7.408], [6.48, 4.582, 5.291], [4.32, 6.109, 1.058], [4.32, 7.636, 3.175], [6.48, 9.164, 3.175], [6.48, 10.691, 1.058], [4.32, 6.109, 5.291], [4.32, 7.636, 7.408], [6.48, 9.164, 7.408], [6.48, 10.691, 5.291]]}, "structure_after_relaxing": {"cell_A": [[8.639, 0.0, 0.0], [0.0, 12.218, 0.0], [0.0, 0.0, 8.461]], "symbols": ["In", "As", "In", "As", "In", "As", "In", "As", "In", "As", "In", "As", "In", "As", "In", "As", "In", "As", "In", "As", "Ga", "As", "In", "As", "In", "As", "In", "As", "In", "As", "Ga", "As"], "positions_A": [[-0.021, -0.039, 1.039], [-0.007, 1.507, 3.172], [2.182, 3.017, 3.192], [2.17, 4.592, 1.047], [-0.017, -0.039, 5.306], [0.002, 1.536, 7.403], [2.181, 3.023, 7.386], [2.161, 4.621, 5.299], [-0.019, 6.13, 1.033], [0.002, 7.675, 3.181], [2.179, 9.181, 3.196], [2.158, 10.699, 1.059], [-0.018, 6.134, 5.308], [-0.105, 7.766, 7.389], [2.175, 9.18, 7.383], [2.259, 10.786, 5.291], [4.338, -0.041, 1.043], [4.333, 1.419, 3.272], [6.462, 3.008, 3.191], [6.47, 4.562, 1.058], [4.333, -0.032, 5.311], [4.32, 1.448, 7.31], [6.461, 3.014, 7.385], [6.481, 4.591, 5.287], [4.339, 6.12, 1.035], [4.32, 7.645, 3.171], [6.462, 9.178, 3.192], [6.478, 10.614, 0.963], [4.34, 6.127, 5.309], [4.418, 7.735, 7.403], [6.454, 9.193, 7.384], [6.381, 10.702, 5.38]]}}, "superlattice_before_relaxing": {"cell_A": [[8.639, 0.0, 0.0], [0.0, 12.218, 0.0], [0.0, 0.0, 34.225]], "symbols": ["Hg", "Te", "Zn", "Te", "Zn", "Te", "Zn", "Te", "Zn", "Te", "Zn", "Te", "Zn", "Te", "Zn", "Te", "Zn", "Te", "Zn", "Te", "Zn", "Te", "Zn", "Te", "Zn", "Te", "Zn", "Te", "Zn", "Te", "Zn", "Te", "Hg", "Te", "Zn", "Te", "Zn", "Te", "Zn", "Te", "Zn", "Te", "Zn", "Te", "Zn", "Te", "Zn", "Te", "Zn", "Te", "Zn", "Te", "Zn", "Te", "Zn", "Te", "Zn", "Te", "Zn", "Te", "Zn", "Te", "Zn", "Te", "In", "As", "In", "As", "In", "As", "In", "As", "In", "As", "In", "As", "In", "As", "In", "As", "In", "As", "In", "As", "Ga", "As", "In", "As", "In", "As", "In", "As", "In", "As", "Ga", "As", "In", "As", "In", "As", "In", "As", "In", "As", "In", "As", "In", "As", "In", "As", "In", "As", "In", "As", "In", "As", "Ga", "As", "In", "As", "In", "As", "In", "As", "In", "As", "Ga", "As"], "positions_A": [[0.0, 0.003, 1.086], [8.639, 1.626, 3.349], [2.184, 3.085, 3.263], [2.162, 4.584, 1.086], [0.0, 12.215, 5.406], [0.0, 1.621, 7.471], [2.184, 3.082, 7.566], [2.173, 4.607, 5.414], [0.0, 6.108, 1.076], [0.0, 7.63, 3.243], [2.168, 9.136, 3.266], [2.26, 10.594, 1.08], [8.639, 6.11, 5.403], [0.0, 7.631, 7.566], [2.169, 9.136, 7.543], [2.158, 10.691, 5.405], [4.32, 0.003, 1.078], [4.32, 1.527, 3.241], [6.455, 3.085, 3.263], [6.478, 4.584, 1.086], [4.32, 12.218, 5.402], [4.32, 1.525, 7.57], [6.456, 3.082, 7.566], [6.467, 4.607, 5.414], [4.32, 6.109, 1.077], [4.32, 7.612, 3.253], [6.471, 9.136, 3.266], [6.379, 10.594, 1.08], [4.32, 6.111, 5.403], [4.32, 7.613, 7.555], [6.471, 9.136, 7.543], [6.482, 10.691, 5.405], [0.0, 0.003, 9.737], [8.639, 1.626, 12.001], [2.184, 3.085, 11.914], [2.162, 4.584, 9.738], [0.0, 12.215, 14.057], [0.0, 1.621, 16.122], [2.184, 3.082, 16.217], [2.173, 4.607, 14.066], [0.0, 6.108, 9.728], [0.0, 7.63, 11.894], [2.168, 9.136, 11.918], [2.26, 10.594, 9.732], [8.639, 6.11, 14.055], [0.0, 7.631, 16.217], [2.169, 9.136, 16.195], [2.158, 10.691, 14.056], [4.32, 0.003, 9.729], [4.32, 1.527, 11.893], [6.455, 3.085, 11.914], [6.478, 4.584, 9.738], [4.32, 12.218, 14.054], [4.32, 1.525, 16.222], [6.456, 3.082, 16.217], [6.467, 4.607, 14.066], [4.32, 6.109, 9.728], [4.32, 7.612, 11.905], [6.471, 9.136, 11.918], [6.379, 10.594, 9.732], [4.32, 6.111, 14.055], [4.32, 7.613, 16.207], [6.471, 9.136, 16.195], [6.482, 10.691, 14.056], [8.619, 12.179, 18.342], [8.633, 1.507, 20.475], [2.182, 3.017, 20.495], [2.17, 4.592, 18.35], [8.622, 12.179, 22.609], [0.002, 1.536, 24.706], [2.181, 3.023, 24.689], [2.161, 4.621, 22.602], [8.62, 6.13, 18.336], [0.002, 7.675, 20.484], [2.179, 9.181, 20.499], [2.158, 10.699, 18.362], [8.621, 6.134, 22.611], [8.535, 7.766, 24.692], [2.175, 9.18, 24.687], [2.259, 10.786, 22.594], [4.338, 12.177, 18.346], [4.333, 1.419, 20.575], [6.462, 3.008, 20.494], [6.47, 4.562, 18.361], [4.333, 12.186, 22.614], [4.32, 1.448, 24.613], [6.461, 3.014, 24.688], [6.481, 4.591, 22.591], [4.339, 6.12, 18.338], [4.32, 7.645, 20.474], [6.462, 9.178, 20.495], [6.478, 10.614, 18.266], [4.34, 6.127, 22.613], [4.418, 7.735, 24.706], [6.454, 9.193, 24.687], [6.381, 10.702, 22.683], [8.619, 12.179, 26.803], [8.633, 1.507, 28.936], [2.182, 3.017, 28.956], [2.17, 4.592, 26.811], [8.622, 12.179, 31.07], [0.002, 1.536, 33.167], [2.181, 3.023, 33.15], [2.161, 4.621, 31.063], [8.62, 6.13, 26.797], [0.002, 7.675, 28.945], [2.179, 9.181, 28.96], [2.158, 10.699, 26.823], [8.621, 6.134, 31.072], [8.535, 7.766, 33.153], [2.175, 9.18, 33.148], [2.259, 10.786, 31.055], [4.338, 12.177, 26.807], [4.333, 1.419, 29.036], [6.462, 3.008, 28.955], [6.47, 4.562, 26.822], [4.333, 12.186, 31.075], [4.32, 1.448, 33.074], [6.461, 3.014, 33.149], [6.481, 4.591, 31.052], [4.339, 6.12, 26.799], [4.32, 7.645, 28.935], [6.462, 9.178, 28.956], [6.478, 10.614, 26.727], [4.34, 6.127, 31.074], [4.418, 7.735, 33.167], [6.454, 9.193, 33.148], [6.381, 10.702, 31.144]]}, "superlattice_after_relaxing": {"cell_A": [[8.639, 0.0, 0.0], [0.0, 12.218, 0.0], [0.0, 0.0, 34.225]], "symbols": ["Hg", "Te", "Zn", "Te", "Zn", "Te", "Zn", "Te", "Zn", "Te", "Zn", "Te", "Zn", "Te", "Zn", "Te", "Zn", "Te", "Zn", "Te", "Zn", "Te", "Zn", "Te", "Zn", "Te", "Zn", "Te", "Zn", "Te", "Zn", "Te", "Hg", "Te", "Zn", "Te", "Zn", "Te", "Zn", "Te", "Zn", "Te", "Zn", "Te", "Zn", "Te", "Zn", "Te", "Zn", "Te", "Zn", "Te", "Zn", "Te", "Zn", "Te", "Zn", "Te", "Zn", "Te", "Zn", "Te", "Zn", "Te", "In", "As", "In", "As", "In", "As", "In", "As", "In", "As", "In", "As", "In", "As", "In", "As", "In", "As", "In", "As", "Ga", "As", "In", "As", "In", "As", "In", "As", "In", "As", "Ga", "As", "In", "As", "In", "As", "In", "As", "In", "As", "In", "As", "In", "As", "In", "As", "In", "As", "In", "As", "In", "As", "Ga", "As", "In", "As", "In", "As", "In", "As", "In", "As", "Ga", "As"], "positions_A": [[-0.022, 0.11, 0.95], [8.651, 1.638, 3.317], [2.187, 3.12, 3.24], [2.162, 4.702, 1.096], [0.017, 12.256, 5.396], [0.015, 1.649, 7.471], [2.196, 3.112, 7.559], [2.189, 4.629, 5.403], [-0.033, 6.261, 0.967], [0.005, 7.654, 3.243], [2.171, 9.153, 3.33], [2.249, 10.675, 1.192], [8.659, 6.136, 5.398], [0.011, 7.666, 7.557], [2.179, 9.171, 7.561], [2.175, 10.735, 5.434], [4.342, 0.054, 0.974], [4.334, 1.558, 3.188], [6.476, 3.105, 3.283], [6.477, 4.649, 1.132], [4.335, 12.27, 5.376], [4.337, 1.562, 7.555], [6.477, 3.113, 7.564], [6.484, 4.638, 5.419], [4.35, 6.245, 0.993], [4.325, 7.64, 3.258], [6.477, 9.157, 3.276], [6.392, 10.59, 1.057], [4.335, 6.139, 5.402], [4.33, 7.644, 7.554], [6.479, 9.174, 7.54], [6.493, 10.735, 5.395], [0.012, 0.039, 9.749], [8.651, 1.66, 12.019], [2.196, 3.122, 11.92], [2.178, 4.614, 9.735], [0.004, 12.229, 14.06], [-0.001, 1.595, 16.17], [2.159, 3.142, 16.291], [2.174, 4.626, 14.087], [0.018, 6.141, 9.72], [0.008, 7.664, 11.881], [2.18, 9.163, 11.917], [2.277, 10.633, 9.741], [8.646, 6.133, 14.029], [-0.002, 7.693, 16.165], [2.156, 9.249, 16.264], [2.166, 10.717, 14.049], [4.338, 0.045, 9.722], [4.333, 1.565, 11.885], [6.47, 3.121, 11.919], [6.498, 4.614, 9.737], [4.328, 12.239, 14.033], [4.32, 1.59, 16.175], [6.479, 3.143, 16.285], [6.48, 4.624, 14.082], [4.34, 6.135, 9.725], [4.328, 7.631, 11.904], [6.474, 9.165, 11.92], [6.39, 10.628, 9.733], [4.329, 6.133, 14.058], [4.321, 7.711, 16.165], [6.482, 9.257, 16.298], [6.484, 10.713, 14.063], [8.639, 12.103, 18.444], [8.631, 1.488, 20.51], [2.176, 2.988, 20.498], [2.16, 4.478, 18.313], [8.612, 12.134, 22.622], [-0.008, 1.509, 24.701], [2.171, 2.995, 24.678], [2.151, 4.6, 22.598], [8.638, 5.985, 18.469], [-0.005, 7.657, 20.5], [2.174, 9.163, 20.44], [2.156, 10.624, 18.257], [8.608, 6.108, 22.627], [8.524, 7.73, 24.711], [2.165, 9.141, 24.674], [2.249, 10.738, 22.572], [4.312, 12.1, 18.478], [4.32, 1.4, 20.635], [6.453, 2.979, 20.455], [6.472, 4.491, 18.295], [4.322, 12.142, 22.647], [4.308, 1.415, 24.634], [6.449, 2.985, 24.668], [6.47, 4.557, 22.565], [4.313, 5.979, 18.436], [4.312, 7.618, 20.475], [6.452, 9.159, 20.491], [6.476, 10.624, 18.301], [4.333, 6.101, 22.618], [4.41, 7.699, 24.716], [6.445, 9.157, 24.698], [6.37, 10.657, 22.697], [8.609, 12.148, 26.792], [8.622, 1.465, 28.926], [2.168, 2.98, 28.939], [2.158, 4.559, 26.804], [8.613, 12.142, 31.066], [-0.004, 1.579, 33.087], [2.216, 2.959, 33.049], [2.159, 4.611, 31.026], [8.608, 6.096, 26.817], [-0.008, 7.637, 28.97], [2.164, 9.154, 28.954], [2.145, 10.665, 26.812], [8.611, 6.113, 31.119], [8.527, 7.705, 33.224], [2.18, 9.068, 33.088], [2.25, 10.752, 31.063], [4.325, 12.142, 26.825], [4.321, 1.384, 29.053], [6.454, 2.97, 28.938], [6.458, 4.527, 26.809], [4.324, 12.158, 31.102], [4.314, 1.359, 33.142], [6.413, 2.952, 33.054], [6.461, 4.582, 31.018], [4.326, 6.085, 26.81], [4.308, 7.624, 28.939], [6.457, 9.145, 28.947], [6.469, 10.586, 26.728], [4.327, 6.116, 31.084], [4.412, 7.638, 33.226], [6.432, 9.073, 33.055], [6.372, 10.667, 31.136]]}, "run_times": ["r²SCAN+rVV10 relaxation of a strained layer in VASP, 2 runs (32 atoms): 1,593 to 1,805 s each on 16 vCPUs (AMD EPYC).", "r²SCAN and HSE06 levels of a strained layer in VASP, 2 runs (32 atoms): 2,347 to 2,854 s each on 16 vCPUs (AMD EPYC).", "r²SCAN levels of a strained layer, without and with spin–orbit coupling, in VASP, 2 runs (32 atoms): 640 to 1,407 s each on 16 vCPUs (AMD EPYC, Intel Xeon).", "r²SCAN relaxation of the superlattice in VASP (128 atoms): 4,275 s on 60 vCPUs (AMD EPYC)."]}